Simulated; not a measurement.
{"formula": "Ba4Pd", "space_group": "I4/mmm", "property": "electric field gradients and quadrupole couplings", "method": {"name": "r²SCAN+rVV10", "program": "our DFT code", "known_error": "In our tests on 74 crystals, 83 quadrupole couplings of various elements lay typically 10% from the measured ones, and within 25% four times in five, though small ones can be far off."}, "notes": ["The gradients are for atoms at rest. Vzz is the tensor's principal value of largest size. A coupling is the size of eQVzz/h, for the isotope's tabulated quadrupole moment Q (Stone, IAEA, INDC(NDS)-0833, 2021). A site's number counts its element's sites in the structure's order.", "The gradient at Pd is what is left of large parts that cancel. In our repeats of gradients over 0.3 × 10²¹ V/m² that passed our other checks, our DFT code's and VASP's sizes differed by over a quarter at 3 of 36 sites of Pd and 12 of 55 of Pt."], "caution": "Some of these results are doubtful; see the notes after them.", "values": {"sites": {"Ba1": {"Vzz_1e21_V_per_m2": -8.56, "asymmetry": 0.14, "Vzz_axis": "at right angles to c (towards a neighbouring Pd)", "isotope": "137Ba", "quadrupole_coupling_size_MHz": 48.9, "highest_NQR_line_MHz": 24.5}, "Ba2": {"Vzz_1e21_V_per_m2": -3.3, "asymmetry": 0.0, "Vzz_axis": "along c (towards a neighbouring Pd)", "isotope": "137Ba", "quadrupole_coupling_size_MHz": 18.8, "highest_NQR_line_MHz": 9.41}, "Pd": {"Vzz_1e21_V_per_m2": 2.16, "asymmetry": 0.0, "isotope": "105Pd", "quadrupole_coupling_size_MHz": 34.5, "highest_NQR_line_MHz": 10.3}}}, "structure": {"cell": {"a": 6.372, "c": 13.081}, "sites": [["Ba", "4c", 0, 0.5, 0], ["Ba", "4e", 0, 0, 0.2375], ["Pd", "2a", 0, 0, 0]], "relaxed_in": "r²SCAN+rVV10", "starting_structure": "a calculated one from the Open Quantum Materials Database"}, "ground_state": {"method": "r²SCAN+rVV10", "program": "our DFT code", "energy_above_hull_meV_per_atom": 8, "magnetic_order": "none"}, "notes_on_the_results": {"notes": ["At Pd, a coarser mesh of k-points may change the gradient by up to a quarter, or by 0.04 × 10²¹ V/m² where it is small.", "The remaining notes are on the crystal's structure and ground state.", "The crystal lies 8 meV per atom above another structure of this formula, one built by analogy with a form of PdCl₄, in space group C2/c."]}, "run_times": {"this_property": ["Our DFT code, r²SCAN+rVV10 single point with electric field gradients (5 atoms, 1,600 k-points): 13 s on 16 vCPUs (AMD EPYC).", "Our DFT code, r²SCAN+rVV10 single point with electric field gradients (5 atoms, 800 k-points): 22 s on 4 vCPUs (AMD EPYC).", "Together these used 4.9 vCPU-minutes."]}}